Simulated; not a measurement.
{"material": "A free film of monoclinic (P2₁/c) Hf0.5Zr0.5O2 with (011) faces, 8 layers of cations thick, at its crystal's own lattice, with 5 × (H2O taken up) on each face of the cell", "series": ["A free film of monoclinic (P2₁/c) Hf0.5Zr0.5O2 with (011) faces, 8 layers of cations thick, at its crystal's own lattice, with both faces ended alike. What changes is the ending.", "A free film of a compound in the phase monoclinic (P2₁/c) with (011) faces, 8 layers of cations thick, at its crystal's own lattice, with 5 × (H2O taken up) on each face of the cell. What changes is the compound.", "A free film of monoclinic (P2₁/c) Hf0.5Zr0.5O2 with (011) faces, 8 layers of cations thick, at its crystal's own lattice, with n × (H2O taken up) on each face of the cell. What changes is the number n.", "A free film of Hf0.5Zr0.5O2 with faces that come from the fluorite cube's {110}, 8 layers of cations thick, at its crystal's own lattice, with 5 × (H2O taken up) on each face of the cell. What changes is the phase and its face."], "method": "Plane-wave PAW DFT in VASP 6.6.1, with static nuclei and a 600 eV cutoff, on a neutral periodic film of Zr8Hf8O42H20 with 14 Å of vacuum and a dipole correction. It was cut from the crystal's r²SCAN+rVV10 structure (indexed on a cell of 5.107, 5.209 and 5.268 Å at 90.0°, 99.2° and 90.0°), with a face of 5.107 × 7.409 Å at 83.5°. Hf and Zr fill alternate planes, which cross the film. Energies are on a 3×1 k-mesh that is shifted off Γ. Levels are on a 2×2 one with Γ, which can miss a band's edge, and so are HSE06's energies, as differences from r²SCAN+rVV10's. One-shot HSE06 is HSE06's energy and levels on r²SCAN+rVV10's orbitals, without self-consistency. There is no vibrational energy, substrate or electrode. The learned potential PET-MAD, with an electrostatic term of ours, relaxed 3456 arrangements of a face on 3 cuts of the crystal, with the inside held, and then 80 whole films. It also relaxed 5 starts made from the forms that like films take at another thickness or strain, in a smaller cell or in a like compound, or from its own with Hf and Zr exchanged. With steps from PET-MAD, r²SCAN+rVV10 relaxed 6 structures, and this is the lowest that keeps the phase. The others ended +0.08, +0.08, +0.13, +0.15 and +0.15 eV from it. No larger cell was searched, and no other phase unless this film or a like one fell into it. Every atom was free, with no symmetry. The other functionals' values are single points on that structure and on its crystal's. By our own marks, a film keeps its phase if at most a twentieth of its middle layers' bonds break, as few are new, and as vectors they lie within 0.42 Å of the crystal's on average. A bond that moves by over 1.2 Å counts as broken.", "known_errors": ["r²SCAN+rVV10's adsorption energies of water, with no vibrations, against 10 heats measured on oxides' powders: 39% off on average (our mark is 25%), and 10 are too large in size; the changes between them are 59% off (mark 50%), and 26 of 33 go the right way. This missed our marks.", "r²SCAN+rVV10's adsorption energies of water and ammonia, with no vibrations, against 6 from thermal desorption off single faces of TiO2 and MgO: 24% off on average (our mark is 25%), and 5 are too large in size; the changes between them are 40% off (mark 50%), and 6 of 6 go the right way. This met our marks.", "r²SCAN+rVV10's surface energies with water, against 7 measured on powders: 62% off on average (our mark is 25%), and 0 are too large in size; the changes between them are 92% off (mark 50%), and 13 of 17 go the right way. This missed our marks.", "The crystals' ionisation energies in HSE06, one-shot or self-consistent, against 9 from photoemission on oxides and GaN: 7% off on average (our mark is 10%), and 3 are too large in size; the changes between them are 71% off (mark 50%), and 24 of 27 go the right way. This missed our marks.", "A search with twice the effort, from another seed, found a lower form, by over 0.02 J/m², in 3 of 34 films with an ending or moved ions that keep their phase. The largest gain was 0.09 J/m², or 8% of their mean surface energy.", "The records give the forms so found, but a film with no such start may have missed as much.", "With hydrogen on the faces, the levels depend on which of several nearly tied arrangements is lowest. In 33 of our first 94 watered films with several forms, those within 0.1 eV of each other differed by over 0.5 eV in the vacuum's step, and by up to 1.9 eV, or 30% of an ionisation energy.", "In PBEsol, Quantum ESPRESSO's energies for each area differ from VASP's by 1.1% on average, in 82 of our bare films.", "On average over the 306 of our bare Hf0.5Zr0.5O2 films that had both, one-shot HSE06 differs from self-consistent HSE06 by 0.2% in the energy for each area, +0.05 eV (+0.6%) in the ionisation energy and +0.13 eV (+2.4%) in the gap."], "doubts": ["Some of these results are doubtful; see the notes after them."], "thickness_at_the_crystal's_density_nm": 1.47, "r²SCAN+rVV10_phase": "Of the 78 bonds that its middle has as cut, it has broken 0, and it has made 0 new. As vectors they lie 0.11 Å from the crystal's. The coordination there is 6.7. So it keeps its phase.", "energies": {"about": "The film's energy over that of its crystal and the gases, for the area of its two faces, so it's their mean. The cell takes up 10 H2O, as free molecules at 0 K.", "surface_energy_J_per_m2": {"r²SCAN+rVV10": -0.844, "r²SCAN": -0.796, "PBEsol": -0.897, "LDA": -1.463, "one-shot HSE06": -0.59}, "the_compound's_usual_phase": "monoclinic (P2₁/c)", "the_film's_energy_over_that_phase's_crystal_and_the_gases_meV_per_cation": {"r²SCAN+rVV10": -247.5, "r²SCAN": -233.4, "PBEsol": -263.0, "LDA": -429.2, "one-shot HSE06": -172.9}, "coverage": "13.30 × (H2O taken up) per nm²", "energy_of_the_change_from_the_bare_film_eV": {"for": "each (H2O taken up)", "r²SCAN+rVV10": -1.282, "r²SCAN": -1.155, "PBEsol": -1.152, "LDA": -1.511, "one-shot HSE06": -1.003, "methods_agree_on_the_sign": "yes"}}, "r²SCAN+rVV10_stress": {"about": "The film's stress beyond its crystal's, as the mean of its two faces. It's positive where a face would shrink, and x is along the cell's first axis.", "surface_stress_N_per_m": {"xx": -1.06, "yy": -0.05, "xy": 0.43}}, "levels_eV": {"the_top's_vacuum_over_the_bottom's": {"r²SCAN+rVV10": 0.01, "r²SCAN": 0.01, "PBEsol": 0.02, "LDA": 0.0}, "about_the_edges": "Against the vacuum beside each face. The film's own edges are its last filled and first empty levels, wherever in the film they lie. The crystal's edges are those of the bulk, placed by the mean potential at the middle layers' cations, so they leave out surface states and confinement.", "the_film's_own_edges": {"r²SCAN+rVV10": {"top": {"ionisation_energy": 5.87, "electron_affinity": 1.46}, "bottom": {"ionisation_energy": 5.86, "electron_affinity": 1.46}, "gap": 4.41}, "one-shot HSE06": {"top": {"ionisation_energy": 6.61, "electron_affinity": 1.0}, "bottom": {"ionisation_energy": 6.6, "electron_affinity": 0.99}, "gap": 5.6}}, "the_crystal's_edges": {"r²SCAN+rVV10": {"top": {"ionisation_energy": 5.81, "electron_affinity": 1.55}, "bottom": {"ionisation_energy": 5.81, "electron_affinity": 1.54}, "gap": 4.27}, "one-shot HSE06": {"top": {"ionisation_energy": 6.55, "electron_affinity": 1.1}, "bottom": {"ionisation_energy": 6.54, "electron_affinity": 1.09}, "gap": 5.45}}, "change_in_the_crystal's_ionisation_energy_from_the_bare_film_as_the_faces'_mean": {"r²SCAN+rVV10": -0.5, "one-shot HSE06": -0.5, "methods_agree_on_the_sign": "yes"}}, "r²SCAN+rVV10_structure": {"about": "Coordinations are Hoppe's effective ones, with their weighted bond lengths. An anion's charge is Bader's, with its hydrogens'. A face's anions are those down to 1.2 Å under its outer layer of cations.", "space_group_within_0.05_A": "P1", "its_cut_leaves_two_like_faces": true, "the_crystal": {"coordination": 6.7, "bond_A": 2.134, "bader_charge_e": 2.66, "anions": ["4 O on 3 cations at 2.09 Å, -1.31 e", "4 O on 4 cations at 2.20 Å, -1.36 e"]}, "layers_of_cations_from_the_top": {"coordination": [6.7, 6.6, 6.7, 6.7, 6.7, 6.7, 6.6, 6.7], "bond_A": [2.132, 2.127, 2.133, 2.129, 2.129, 2.132, 2.128, 2.137], "bader_charge_e": [2.69, 2.66, 2.66, 2.66, 2.66, 2.66, 2.67, 2.69]}, "spacings_between_them_A": [1.574, 2.128, 1.568, 2.133, 1.569, 2.123, 1.587], "their_changes_from_the_crystal's_percent": [2.4, -0.7, 1.9, -0.4, 2.1, -0.9, 3.2], "each_face's_anions_and_any_foreign_ones_inside": {"top": ["3 O on 3 cations at 2.09 Å, -1.31 e", "2 OH on 1 cation at 2.10 Å, -0.68 e", "1 OH on 2 cations at 2.11 Å, -0.68 e", "1 OH on 3 cations at 2.28 Å, -0.70 e", "2 OH2 on 0 cations, -0.02 e", "1 OH2 on 1 cation at 2.30 Å, -0.00 e"], "bottom": ["3 O on 3 cations at 2.09 Å, -1.31 e", "2 OH on 1 cation at 2.11 Å, -0.68 e", "1 OH on 2 cations at 2.14 Å, -0.67 e", "1 OH on 3 cations at 2.25 Å, -0.70 e", "2 OH2 on 0 cations, -0.02 e", "1 OH2 on 1 cation at 2.26 Å, -0.01 e"]}, "cell_A": [[5.107, 0.0, 0.0], [0.842, 7.361, 0.0], [0.0, 0.0, 35.6]], "fractional_positions": {"H": "0.5387 0.1418 0.8033; 0.1624 0.3911 0.7744; 0.5285 0.2348 0.7639; 0.9016 0.4250 0.7509; 0.3800 0.9897 0.7483; 0.8832 0.7263 0.7443; 0.5184 0.4756 0.7408; 0.0562 0.8741 0.7301; 0.1631 0.4989 0.7126; 0.0182 0.0986 0.7032; 0.9322 0.3765 0.2933; 0.6947 0.9223 0.2885; 0.8772 0.6544 0.2671; 0.1406 0.2225 0.2562; 0.6323 0.2374 0.2560; 0.6923 0.4337 0.2499; 0.5052 0.7165 0.2485; 0.1187 0.7396 0.2463; 0.3057 0.9952 0.2390; 0.2890 0.9229 0.1967", "O": "0.4216 0.1753 0.7827; 0.0585 0.4832 0.7596; 0.8656 0.8454 0.7327; 0.6354 0.3717 0.7324; 0.3302 0.9340 0.7249; 0.2348 0.4947 0.6871; 0.8773 0.1106 0.6846; 0.7465 0.6313 0.6741; 0.4194 0.1456 0.6582; 0.2764 0.8295 0.6523; 0.9099 0.3519 0.6295; 0.8168 0.8841 0.6259; 0.4216 0.4737 0.6211; 0.3322 0.0088 0.5835; 0.9477 0.6149 0.5805; 0.8548 0.1387 0.5741; 0.4872 0.6584 0.5540; 0.3622 0.3350 0.5476; 0.9946 0.8620 0.5262; 0.8945 0.3847 0.5221; 0.5138 0.9845 0.5166; 0.4104 0.5200 0.4802; 0.0343 0.1201 0.4761; 0.9330 0.6467 0.4709; 0.5691 0.1669 0.4504; 0.4497 0.8430 0.4424; 0.0709 0.3707 0.4232; 0.9824 0.8909 0.4178; 0.5874 0.4895 0.4129; 0.5087 0.0441 0.3760; 0.1132 0.6205 0.3722; 0.0183 0.1580 0.3676; 0.6525 0.6773 0.3464; 0.5244 0.3605 0.3358; 0.1818 0.8788 0.3242; 0.0481 0.3956 0.3147; 0.6878 0.0088 0.3088; 0.5847 0.6547 0.2706; 0.2993 0.1534 0.2660; 0.0770 0.6463 0.2643; 0.7774 0.3088 0.2504; 0.3017 0.8827 0.2223", "Hf": "0.5963 0.8979 0.6813; 0.0678 0.6212 0.6376; 0.6749 0.4130 0.5774; 0.1601 0.1259 0.5327; 0.7606 0.9210 0.4728; 0.2393 0.6331 0.4294; 0.8325 0.4286 0.3696; 0.3176 0.1396 0.3249", "Zr": "0.6091 0.3704 0.6722; 0.0969 0.0792 0.6274; 0.6894 0.8725 0.5681; 0.1686 0.5849 0.5247; 0.7675 0.3796 0.4648; 0.2554 0.0943 0.4201; 0.8586 0.8878 0.3606; 0.3308 0.6119 0.3162"}}, "notes_on_the_results": {"doubts": ["Some of its molecules are on no cation, and can turn at little cost, so its levels and the vacuum's step are those of just one of many nearly tied arrangements."]}, "run_times": ["a crystal's r²SCAN+rVV10 relaxation in VASP, with steps from PET-MAD (12 atoms): 255 s on 16 vCPUs (AMD EPYC).", "a search of the faces with the learned potential PET-MAD, 7 runs (48 to 78 atoms): 185 to 2,319 s each on 16 vCPUs (AMD EPYC, Intel Xeon).", "a film's r²SCAN+rVV10 relaxation in VASP, with steps from PET-MAD (48 atoms): 394 s on 16 vCPUs (AMD EPYC).", "a film's r²SCAN+rVV10 relaxation in VASP, with steps from PET-MAD, 7 runs (78 atoms): 437 to 2,167 s each on 32 vCPUs (AMD EPYC, Intel Xeon).", "relaxations with the learned potential PET-MAD, 6 runs (48 to 78 atoms): 29 to 134 s each on 8 vCPUs (AMD EPYC, Intel Xeon).", "a film's single points in VASP, in r²SCAN+rVV10, r²SCAN, PBEsol and the LDA, with Bader's charges by critic2 (78 atoms): 816 s on 32 vCPUs (AMD EPYC).", "a film's one-shot HSE06 single point in VASP, after one in r²SCAN+rVV10, 2 runs (48 to 78 atoms): 749 to 1,290 s each on 16 vCPUs (AMD EPYC).", "a crystal's single points in VASP, in r²SCAN+rVV10, r²SCAN, PBEsol and the LDA, with Bader's charges by critic2 (12 atoms): 194 s on 8 vCPUs (Intel Xeon).", "a crystal's one-shot HSE06 single point in VASP, after one in r²SCAN+rVV10, 2 runs (12 atoms): 210 to 284 s each on 8 vCPUs (AMD EPYC).", "a crystal's single points in VASP, in r²SCAN+rVV10, r²SCAN, PBEsol and the LDA, with Bader's charges by critic2 (12 atoms): 322 s on 16 vCPUs (AMD EPYC).", "a film's single points in VASP, in r²SCAN+rVV10, r²SCAN, PBEsol and the LDA, with Bader's charges by critic2 (48 atoms): 848 s on 16 vCPUs (AMD EPYC).", "a film's HSE06 single point in VASP, after one in r²SCAN+rVV10 (48 atoms): 6,863 s on 32 vCPUs (AMD EPYC).", "a crystal's HSE06 single point in VASP, after one in r²SCAN+rVV10 (12 atoms): 754 s on 32 vCPUs (Intel Xeon).", "a molecule's r²SCAN+rVV10 relaxation in VASP, and its single points in the other functionals (3 atoms): 457 s on 16 vCPUs (AMD EPYC)."]}